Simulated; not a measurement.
{"formula": "CaIn2P2", "space_group": "P6_3/mmc", "property": "point defect", "of": {"defect": "Se on P's site"}, "method": {"name": "DD-RSH-CAM supercell at one k-point, with the atoms held where r²SCAN left them after a search in PBEsol, and corrected for its size", "program": "VASP 6.6.1, with our DFT code for the band gap and the permittivities, and pydefect 0.10.1 for the correction", "known_error": "Seventeen donors' levels were 0.19 eV from measured ones on average, but the six deeper than 0.1 eV were 0.4 off and the worst 1.7."}, "notes": ["Charges from +1 to −1 were calculated, in a supercell of 70 atoms whose images lie 10.7 Å apart. There, at one mean-value k-point, away from Γ, VASP relaxed twelve defect structures with PBEsol, and then, with r²SCAN, the best at each charge that the defect held. A relaxation stops, often at its first step in the second functional, once it is predicted to gain under 4 meV more in the first or 8 meV in the second, and that gain is counted. One that runs out of steps may have up to 50 meV left. The size correction (after Kumagai and Oba) uses a static permittivity of 15.9 to 19.5 by axis.", "Only the nearest neighbours are listed, so longer bonds may be left out."], "caution": "Some of these results are doubtful; see the notes after them.", "values": {"host_band_gap_eV": 1.18}, "structure": {"cell": {"a": 4.048, "c": 17.479}, "sites": [["Ca", "2a", 0, 0, 0], ["In", "4f", "1/3", "2/3", 0.1701], ["P", "4f", "1/3", "2/3", 0.6027]], "relaxed_in": "r²SCAN", "starting_structure": "a measured one from the Crystallography Open Database"}, "ground_state": {"method": "r²SCAN", "program": "our DFT code", "energy_above_hull_meV_per_atom": 0, "magnetic_order": "none"}, "notes_on_the_results": {"notes": ["VASP then ran DD-RSH-CAM on two of the defect's structures and on the perfect cell, with the atoms held. Those are the states that were stable in r²SCAN or might become so, and the hybrid hasn't tested any other charge. The valence-band top is the perfect cell's highest level, moved by r²SCAN's step from its k-point to the true top, and the gap of 1.2 eV is DD-RSH-CAM's by our DFT code. DD-RSH-CAM's share of exact exchange falls from 100% at short range to 10% at long range, which is the inverse of the crystal's electronic permittivity, and is half way between at 0.4 Å.", "As the Fermi level rises through the gap, the defect's charge seems to go from +1 to −1. (+1/−1) isn't settled: at a charge of 0, the search for a trapped electron found only one that has at most a quarter of its orbital on any one atom, and whose depth this method can't give. Whatever that state's energy, the charges +1 and −1 cross 1.06 eV above the valence-band top and 0.11 eV below the conduction-band bottom, so the donor level is at least that deep. The charge of −1 may not be stable at all, since the state at a charge of 0 may lie lower.", "Counting from the valence-band top, the study from r²SCAN's energies, in HSE06's gap of 1.1 eV, has (+1/−1) unsettled at 1.02 eV. Not all of that study's levels are settled.", "At a charge of +1, it has 3 In at 2.79 Å and 3 Ca at 3.05 Å, where P had 3 In at 2.62 Å and 3 Ca at 2.95 Å. At a charge of −1, it has 2 In at 2.72 Å and 3 Ca at 2.96 Å, where P had 3 In at 2.62 Å and 3 Ca at 2.95 Å (of which 1 In is now 4.03 Å away), and one In atom has moved 1.5 Å away from the defect's site.", "The remaining notes are on the crystal's structure and ground state.", "At its size, the gap in r²SCAN is typically 20 to 40% too narrow, by our tests, and can be under half the real one."]}, "run_times": {"this_property": ["Our DFT code, r²SCAN DFPT permittivity and Born charges with their ground state (10 atoms, 128 k-points, further k-points of its own for the field's response): 34 s on 16 vCPUs (AMD EPYC).", "Our DFT code, RPA@r²SCAN dielectric matrix at one q-point with its ground state (10 atoms, 4 k-points, 1,035 empty bands, 150 eV screening cutoff): 17 s on 16 vCPUs (AMD EPYC).", "Our DFT code, DD-RSH-CAM single point (10 atoms, 98 k-points): 57 s on 16 vCPUs (AMD EPYC).", "Our DFT code, DD-RSH-CAM's screened stand-in single point with band energies (10 atoms, 98 k-points, bands at 3 k-points): 91 s on 16 vCPUs (AMD EPYC).", "Our DFT code, r²SCAN single point (10 atoms, 72 k-points): 11 s on 4 vCPUs (Intel Xeon Platinum 8488C).", "Our DFT code, HSE06 single point with band energies (10 atoms, 98 k-points, bands at 3 k-points): 84 s on 16 vCPUs (AMD EPYC).", "Our DFT code, r²SCAN single point with band energies (10 atoms, 98 k-points, bands at 4 k-points): 9 s on 4 vCPUs (AMD EPYC).", "Our DFT code, r²SCAN DFPT Γ-point phonons, permittivity and Born charges with their ground state (10 atoms, 128 k-points, further k-points of its own for the field's response): 95 s on 16 vCPUs (Intel Xeon).", "pydefect, finite-size charge corrections, 20 runs: 2 to 3 s each on 4 vCPUs, summing to 46 s.", "Its runs, timed or not, include those on the perfect crystal, and the semilocal search for the defect's structures."]}}